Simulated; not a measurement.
{"formula": "Rb2N2F", "space_group": "C2/m", "property": "relaxed structure and formation energy", "method": {"name": "r²SCAN", "program": "dft", "known_error": "On compounds other than oxides and halides in our tests, it missed measured formation enthalpies by 0.06 eV per atom and volumes by 1.6% on average. Its competing phases and elements may have used any of our builds. Put on one zero, their energies agreed within 0.13 meV per atom in nine of ten, but about one magnetic run in fifty ended in another state."}, "notes": ["A learned potential took the relaxation's first steps, and DFT finished it. No distortion of lower symmetry was looked for, except any that an order of spins or orbitals brings, so the crystal may be unstable against one.", "The formation energy is relative to bcc Rb, N₂ molecules and F₂ molecules.", "Our list of phases has no other structure of this formula, so none was compared.", "Its gap is called direct or indirect in the zone of the magnetic cell, which is twice as large as the crystal's primitive cell and folds its bands.", "r²SCAN can choose the wrong magnetic order, or give one to a crystal that really has none."], "caution": "Some of these results are doubtful; see the notes after them.", "structure": {"cell": {"a": 7.4, "b": 4.063, "c": 7.895, "beta": 112.97}, "sites": [["Rb", "4i", 0.2474, 0, 0.7869], ["N", "4i", 0.4509, 0, 0.5427], ["F", "2a", 0, 0, 0]], "relaxed_in": "r²SCAN", "before_relaxation": {"source": "a calculated one from the Alexandria database", "space_group": "C2/m", "cell": {"a": 7.469, "b": 4.1, "c": 8.076, "beta": 112.52}, "sites": [["Rb", "4i", 0.2513, 0, 0.7839], ["N", "4i", 0.4553, 0, 0.5464], ["F", "2a", 0, 0, 0]]}}, "values": {"formation_energy_eV_per_atom": -1.241, "energy_above_hull_meV_per_atom": 27, "cohesive_energy_eV_per_atom": 3.63, "band_gap_eV": 0.24, "gap_is_direct": false, "least_direct_gap_eV": 0.36, "density_g_per_cm3": 3.31, "volume_Å3_per_atom": 21.86, "magnetic_order": "antiferromagnetic", "kind_of_order_is_decided_in_this_method": true, "net_moment_μB_per_formula_unit": 0.0, "dimensions_of_bonding": 3, "is_polar": false, "nearest_neighbours_Å": {"N–N": 1.17, "Rb–F": 2.83}, "neighbours": {"Rb": "3 F (2 at 2.83 and 1 at 2.93 Å) and 5 N (1 at 2.87, 2 at 3.06 and 2 at 3.17 Å)", "N": "1 N at 1.17 Å and 5 Rb (1 at 2.87, 2 at 3.06 and 2 at 3.17 Å)", "F": "6 Rb (4 at 2.83 and 2 at 2.93 Å)"}, "shortest_distances_of_other_pairs_Å": {"Rb–Rb": 3.92}, "lowest_mixture_of_other_formulas": [{"formula": "RbN2", "space_group": "Immm", "share_of_atoms": 0.6, "formation_energy_eV_per_atom": -0.199, "structure_is_from": "Alexandria"}, {"formula": "RbF", "space_group": "Fm-3m", "share_of_atoms": 0.4, "formation_energy_eV_per_atom": -2.87, "structure_is_from": "the Materials Project"}], "energy_above_that_mixture_meV_per_atom": 27}, "notes_on_the_results": {"notes": ["The hull is built from a list of measured and predicted phases of these elements, in the same method. Most of those were relaxed by a learned potential and then loosely by DFT, which in a few left the potential's cell as it was. Where a further search of such a phase's structure and magnetic order ended lower and lowers the hull, that result counts.", "The relaxed crystal is itself among the listed phases, one from Alexandria.", "In its magnetic order, a distortion strains the crystal by up to 0.6%, which is averaged out in the structure that is given.", "In r²SCAN, a gap as narrow as this crystal's is often half the real one, or less."]}, "run_times": {"relaxation_and_ground_state": ["The learned potential PET-MAD, first guess at the structure, which DFT may not use (5 atoms): 8 s on 4 vCPUs (AMD EPYC).", "r²SCAN single point, 7 runs (5 atoms): from 7 s (288 k-points, light settings) to 14 s (400 k-points, spin-polarised, light settings) on 4 vCPUs (Intel Xeon), summing to 78 s.", "r²SCAN single point, 8 runs (spin-polarised): from 6 s (5 atoms, 864 k-points) to 24 s (10 atoms, 432 k-points) on 16 vCPUs, summing to 1.8 min.", "r²SCAN relaxation, 3 runs: from 10 s (5 atoms, 405 k-points, 6 steps) to 19 s (10 atoms, 96 k-points, spin-polarised, 5 steps) on 16 vCPUs (Intel Xeon), summing to 41 s.", "r²SCAN single point with band energies, 3 runs (10 atoms, 432 k-points, spin-polarised): from 32 s (bands at 30 k-points) to 66 s (bands at 45 k-points) on 16 vCPUs (Intel Xeon), summing to 2.6 min.", "Together these used 87 vCPU-minutes."]}}